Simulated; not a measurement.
{"formula": "Zr4GeSb7", "space_group": "Pm", "property": "relaxed structure and formation energy", "method": {"name": "r²SCAN", "program": "dft", "known_error": "On compounds other than oxides and halides in our tests, it missed measured formation enthalpies by 0.06 eV per atom and volumes by 1.6% on average. Its competing phases and elements may have used any of our builds. Put on one zero, their energies agreed within 0.13 meV per atom in nine of ten, but about one magnetic run in fifty ended in another state."}, "notes": ["A learned potential took the relaxation's first steps, and DFT finished it. No distortion of lower symmetry was looked for, except any that an order of spins or orbitals brings, so the crystal may be unstable against one.", "The values with spin–orbit coupling rest on a further run, with no atom moved. All the others leave it out.", "The hull is built from a list of measured and predicted phases of these elements, in the same method. Most of those were relaxed by a learned potential and then loosely by DFT, which in a few left the potential's cell as it was.", "In our tests the cohesive energies of 22 transition metals missed by 0.4 eV per atom on average, and a compound carries its elements' errors in proportion.", "The states at the Fermi level are averaged over about 0.1 eV.", "A label such as Zr1 counts that element's sites, in the structure's order.", "The formation energy is relative to ω-Zr (lower in r²SCAN than its usual form), diamond Ge and rhombohedral Sb.", "Our list of phases has no other structure of this formula, so none was compared.", "The relaxed crystal is itself among the listed phases, one from the Materials Project."], "structure": {"cell": {"a": 7.336, "b": 3.979, "c": 9.663, "beta": 90.42}, "sites": [["Zr", "1a", 0, 0, 0], ["Zr", "1a", 0.4935, 0, 0.1722], ["Zr", "1b", 0.019, 0.5, 0.5052], ["Zr", "1b", 0.5192, 0.5, 0.6825], ["Ge", "1a", 0.3909, 0, 0.8854], ["Sb", "1a", 0.3283, 0, 0.4908], ["Sb", "1a", 0.8328, 0, 0.6964], ["Sb", "1a", 0.888, 0, 0.294], ["Sb", "1b", 0.1471, 0.5, 0.8016], ["Sb", "1b", 0.1864, 0.5, 0.1902], ["Sb", "1b", 0.6243, 0.5, 0.3854], ["Sb", "1b", 0.6767, 0.5, 0.9814]], "relaxed_in": "r²SCAN", "before_relaxation": {"source": "a calculated one from the Materials Project", "space_group": "Pm", "cell": {"a": 7.33, "b": 3.988, "c": 9.662, "beta": 90.43}, "sites": [["Zr", "1a", 0, 0, 0], ["Zr", "1a", 0.4935, 0, 0.1713], ["Zr", "1b", 0.0176, 0.5, 0.5051], ["Zr", "1b", 0.5171, 0.5, 0.6818], ["Ge", "1a", 0.3898, 0, 0.8844], ["Sb", "1a", 0.3275, 0, 0.4903], ["Sb", "1a", 0.8313, 0, 0.6958], ["Sb", "1a", 0.8881, 0, 0.294], ["Sb", "1b", 0.1454, 0.5, 0.8019], ["Sb", "1b", 0.1863, 0.5, 0.1899], ["Sb", "1b", 0.6232, 0.5, 0.3846], ["Sb", "1b", 0.6758, 0.5, 0.9807]]}}, "values": {"formation_energy_eV_per_atom": -0.642, "energy_above_hull_meV_per_atom": 2, "cohesive_energy_eV_per_atom": 4.35, "band_gap_eV": 0.0, "states_at_fermi_level_per_eV_per_atom": 0.26, "unenhanced_sommerfeld_coefficient_mJ_per_K2_per_mol_of_atoms": 0.61, "density_g_per_cm3": 7.59, "volume_Å3_per_atom": 23.51, "magnetic_order": "none", "formation_energy_with_spin_orbit_eV_per_atom": -0.642, "band_gap_with_spin_orbit_eV": 0.0, "states_at_fermi_level_with_spin_orbit_per_eV_per_atom": 0.26, "dimensions_of_bonding": 3, "is_polar": true, "nearest_neighbours_Å": {"Ge–Sb": 2.79, "Zr–Ge": 2.87, "Sb–Sb": 2.92, "Zr–Sb": 2.96}, "neighbours": {"Zr1": "8 Sb at 2.96 to 3.17 Å and 1 Ge at 3.08 Å", "Zr2": "1 Ge at 2.87 Å and 8 Sb at 3.01 to 3.32 Å", "Zr3": "9 Sb at 3.00 to 3.29 Å", "Zr4": "2 Ge at 2.95 Å and 7 Sb at 2.97 to 3.10 Å", "Ge": "4 Sb (2 at 2.79 and 2 at 3.03 Å) and 4 Zr (1 at 2.87, 2 at 2.95 and 1 at 3.08 Å)", "Sb1, Sb2 and Sb5": "5 Zr at 3.01 to 3.32 Å and 2 Sb at 3.12 to 3.20 Å", "Sb3 and Sb6": "4 Sb at 2.92 to 3.13 Å and 4 Zr at 2.96 to 3.12 Å", "Sb4": "2 Ge at 2.79 Å, 4 Zr (3 at 2.97 and 1 at 3.01 Å) and 2 Sb at 3.20 Å", "Sb7": "2 Ge at 3.03 Å and 5 Zr (2 at 3.03 and 3 at 3.10 Å)"}, "shortest_distances_of_other_pairs_Å": {"Zr–Zr": 3.97, "Ge–Ge": 3.98}, "lowest_mixture_of_other_formulas": [{"formula": "ZrSb2", "space_group": "Pnnm", "share_of_atoms": 0.667, "formation_energy_eV_per_atom": -0.637, "structure_is_from": "the Materials Project"}, {"formula": "Zr4Ge3Sb5", "space_group": "Pmm2", "share_of_atoms": 0.333, "formation_energy_eV_per_atom": -0.658, "structure_is_from": "our own calculations"}], "energy_above_that_mixture_meV_per_atom": 2}, "notes_on_the_results": {"notes": ["No lower state came from starting with parallel spins."]}, "run_times": {"relaxation_and_ground_state": ["r²SCAN single point, 5 runs (12 atoms): from 16 s (120 k-points, light settings) to 3.4 min (320 k-points) on 4 vCPUs, summing to 5.7 min.", "r²SCAN relaxation (12 atoms, 140 k-points, 6 steps): 78 s on 4 vCPUs (Intel Xeon 6975P-C).", "r²SCAN single point with band energies (12 atoms, 168 k-points, bands at 226 k-points): 1.7 min on 4 vCPUs (Intel Xeon 6975P-C).", "r²SCAN single point with density of states (12 atoms, 72 k-points, 576-point k-mesh for the density of states): 35 s on 4 vCPUs (AMD EPYC 9R45).", "r²SCAN+SOC single point with density of states (12 atoms, 72 k-points, 576-point k-mesh for the density of states): 5 s on one H100 GPU.", "Together these used 37 vCPU-minutes and 5 s of an H100."]}}